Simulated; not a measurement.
{"formula": "Cu", "space_group": "Fm-3m", "property": "relaxed structure and ground state", "method": {"name": "PBEsol", "program": "dft", "in_general": "The crystal is relaxed with density functional theory in a plane-wave PAW code, using PBEsol, a GGA functional, with spin. DFT starts from a learned potential's guess (PET-MAD or PET-OMat) where that lies near the starting structure, and from the starting structure too where the guess goes far. A few collinear magnetic orders are tried wherever a moment survives, and the relaxation keeps the starting symmetry unless such an order lowers it. All this is at 0 K, for perfectly ordered crystals, without zero-point energy, spin–orbit coupling, a Hubbard U or long-range dispersion forces."}, "structure": {"cell": {"a": 3.563}, "sites": [["Cu", "4a", 0, 0, 0]], "relaxed_in": "PBEsol", "starting_structure": "a measured one from the Crystallography Open Database", "before_relaxation": {"space_group": "Fm-3m", "cell": {"a": 3.613}, "sites": [["Cu", "4a", 0, 0, 0]]}}, "values": {"volume_Å3_per_atom": 11.31, "density_g_per_cm3": 9.33, "formation_energy_eV_per_atom": 0.0, "band_gap_eV": 0.0, "magnetic_order": "none"}, "measured": ["Measured at 293 K: a = 3.613 Å (Suh et al., Journal of Materials Science, 1988; COD 9013014). The relaxed volume is 4.1% smaller."], "notes_on_the_results": {"notes": ["Relaxed Cu: space group Fm-3m, 1 atom in the primitive cell, 11.31 Å³ per atom, 9.33 g/cm³", "Neighbours: Cu has 12 Cu at 2.52 Å [cuboctahedron].", "Formation energy: 0.000 eV per atom, from fcc Cu (space group Fm-3m).", "Magnetism: no moments. No lower state came from starting with parallel spins.", "Band gap (PBEsol): none, so it is a metal. The density of states at the Fermi level, averaged over about 0.1 eV, is 0.30 per eV per atom."]}, "run_times": {"this_calculation": ["PBEsol single point, 3 runs (1 atom): from 1 s (9×9×9 k-mesh, spin-polarised) to 1 s (17×17×17 k-mesh, light settings) on 4 vCPUs (AMD EPYC), summing to 3 s.", "PBEsol relaxation, 2 runs (1 atom, 4 steps): 2 s (20×20×20 k-mesh) and 4 s (26×26×26 k-mesh) on 4 vCPUs (AMD EPYC).", "PBEsol single point with band energies (1 atom, 16×16×16 k-mesh, bands at 515 k-points): 1 s on 4 vCPUs (AMD EPYC).", "Together these used 40 vCPU-seconds."]}}